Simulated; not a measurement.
{"material": "amorphous C₄₀Si₂₅N₁₉H₁₆ at 2.214 g/cm³", "family": "covalent amorphous films", "design": {"base": "C", "second": "Si", "second_percent": 25, "third": "N", "third_percent": 19, "fourth": "H", "fourth_percent": 16, "packing": 79}, "nominal_atomic_percent": {"C": 40.0, "H": 16.0, "N": 19.0, "Si": 25.0}, "method": "One cell of this glass, which learned potentials quenched from the melt and DFT then relaxed. One cell's values scatter about the glass's. Springs hindered gas molecules from forming while it was hot, and where there is Si they also hinder any O from bonding to C or H. The density is an input. So fast a quench leaves far more dangling bonds than a real film has, and the composition may really crystallise or unmix. VASP then calculated the cells in r²SCAN+rVV10 at one k-point, without spin. A cell counts as relaxed if no force is over 0.15 eV/Å. A learned potential proposes how the ions follow a strain or a field, and directions in which it slides are pinned. That can leave one cell's modulus a fifth too high. The moduli are Voigt's averages, an upper bound. Neighbours are counted within 0.4 Å of the sum of their covalent radii but not across four-membered rings, and their means are over the atoms other than hydrogen. The mean bond length averages each kind of bond's median, and leaves out bonds to hydrogen. The formation energy is from the elements' crystals and molecules, whose runs had their own cutoff and k-meshes, with no correction. The electrons' responses are plain r²SCAN's. The spectrum is of independent electrons on a finer mesh, with the empty bands raised by HSE06's shift. The index is at 633 nm, from ε∞ in a finite field, with that spectrum's dispersion. A defect's absorption can pull a cell's index below √ε∞.", "check_against_measurements": {"summary": "Against measurements on deposited films, at their measured densities, this method's mean error, and its root-mean-square error in a change, were: Young's modulus 15% high and 31% (9 cases, and 4 with no value); index 31% high and 76% (10 cases, and 7 with no value); dielectric constant κ 4% low and 23% (13 cases, and 1 with no value). Over amorphous materials of all sorts, they were 1% high and 2% for 50 bond lengths, and 1% high and 13% for 53 coordination numbers. The index did no better than predicting no change. No formation energy or thermal conductivity was compared.", "properties": {"Young's modulus": {"bar": "missed, with an error in a change of 31%, against a bar of 22% and 143% for predicting no change", "least_change_taken_as_resolved": "37%"}, "dielectric constant κ": {"bar": "missed, with an error in a change of 23%, against a bar of 15% and 40% for predicting no change", "least_change_taken_as_resolved": "27%"}, "mean bond length": {"bar": "missed, with an error in a change of 2.7% among films, against a bar of 2% and 22% for predicting no change", "least_change_taken_as_resolved": "4%"}, "mean coordination number": {"bar": "missed, with an error in a change of 13% (15% among films), against a bar of 10% and 69% for predicting no change", "least_change_taken_as_resolved": "17%"}}, "failed": {"refractive index": "an error in a change of 76%, against a bar of 3.5% and 18% for predicting no change"}}, "atoms_in_the_cell": {"C": 46, "H": 18, "N": 22, "Si": 28}, "density_g_per_cm3": 2.214, "youngs_modulus_gpa": 147.792, "mean_coordination": 3.354, "mean_bond_length_angstrom": 1.703, "formation_energy_ev_per_atom": -0.069, "pressure_gpa": -2.754, "bulk_modulus_gpa": 99.603, "shear_modulus_gpa": 58.989, "hse06_gap_between_levels_at_gamma_ev": 0.311, "failures": ["It gave no response to a field. Its gap in r²SCAN is under 0.25 eV, which is too narrow for a finite field."], "structure_from_the_learned_potential": {"cubic_cell_side_angstrom": 10.769, "positions_angstrom": {"C": [[3.527, 9.275, 0.226], [6.099, 4.126, 1.262], [6.109, 7.255, 0.526], [6.507, 2.194, 2.597], [9.63, 9.862, 2.953], [5.271, 2.887, 3.23], [6.743, 1.05, 5.051], [0.21, 8.605, 7.536], [6.432, 3.953, 9.587], [5.417, 4.361, 2.654], [1.661, 5.954, 4.943], [2.705, 5.18, 6.993], [10.733, 7.773, 6.506], [5.988, 4.256, 8.217], [3.208, 9.648, 9.725], [6.72, 10.766, 1.382], [5.581, 5.59, 7.948], [10.521, 0.274, 5.034], [7.231, 1.924, 8.407], [6.105, 4.78, 10.722], [8.313, 2.748, 7.609], [9.847, 9.668, 1.457], [1.565, 5.23, 6.195], [6.933, 2.067, 0.159], [10.491, 0.477, 6.248], [6.559, 2.821, 1.269], [1.594, 8.94, 7.854], [6.093, 6.464, 8.936], [10.564, 10.684, 0.783], [8.261, 7.435, 8.306], [6.544, 0.689, 2.624], [6.911, 8.819, 5.55], [8.025, 8.042, 5.347], [6.572, 0.12, 3.887], [1.942, 9.212, 9.146], [6.905, 7.512, 8.286], [9.98, 6.058, 4.46], [0.102, 10.524, 3.75], [6.084, 6.141, 10.324], [0.562, 6.143, 4.07], [9.682, 2.792, 7.544], [6.647, 9.436, 4.132], [6.945, 0.644, 0.177], [9.274, 6.639, 1.529], [6.979, 2.7, 9.685], [8.509, 7.009, 2.569]], "H": [[2.637, 2.064, 1.839], [1.194, 8.975, 9.89], [6.174, 6.911, 1.554], [5.203, 7.851, 0.412], [7.407, 2.563, 3.129], [1.969, 6.083, 10.167], [7.789, 1.393, 5.083], [4.424, 9.737, 0.64], [6.955, 7.914, 0.315], [0.809, 7.565, 5.869], [2.119, 1.547, 4.291], [5.83, 8.892, 3.633], [4.382, 2.406, 2.818], [8.961, 10.742, 2.98], [4.44, 4.827, 2.499], [8.638, 5.387, 10.123], [6.603, 0.499, 5.982], [6.729, 9.685, 1.404]], "N": [[2.29, 10.032, 2.431], [6.474, 4.031, 5.441], [3.648, 10.534, 7.026], [9.922, 3.217, 0.78], [2.942, 7.106, 2.634], [1.022, 7.685, 1.295], [8.831, 5.294, 6.719], [5.91, 10.115, 8.4], [1.707, 3.341, 10.118], [4.667, 6.235, 4.924], [4.372, 7.947, 7.089], [8.865, 10.264, 9.133], [2.745, 8.685, 4.97], [10.757, 5.308, 8.639], [2.701, 4.457, 8.21], [0.87, 4.85, 1.648], [4.465, 2.32, 6.332], [1.624, 2.006, 1.813], [2.545, 0.771, 4.799], [1.831, 1.866, 7.518], [4.166, 1.779, 8.924], [10.078, 7.75, 9.903]], "Si": [[4.268, 10.761, 8.622], [6.08, 5.286, 4.249], [9.24, 6.832, 5.964], [0.99, 0.448, 2.089], [7.261, 0.167, 9.143], [5.36, 2.504, 7.853], [8.463, 5.438, 3.536], [3.065, 1.219, 6.368], [3.054, 8.967, 6.668], [0.85, 3.262, 0.867], [8.346, 8.583, 3.592], [2.486, 8.525, 1.61], [9.417, 6.274, 9.256], [10.215, 0.39, 9.826], [10.432, 4.56, 7.094], [9.816, 4.683, 1.621], [4.358, 6.22, 6.68], [9.491, 8.753, 8.63], [1.98, 10.01, 4.124], [2.652, 2.767, 8.766], [7.48, 4.222, 6.843], [5.944, 8.721, 7.266], [1.511, 4.942, 9.381], [5.613, 2.57, 5.046], [10.208, 7.993, 0.776], [3.157, 7.002, 4.329], [1.339, 6.331, 2.331], [0.16, 1.426, 7.725]]}}, "structure_relaxed_by_dft": {"cubic_cell_side_angstrom": 10.769, "positions_angstrom": {"C": [[3.546, 9.274, 0.221], [6.038, 4.125, 1.265], [6.122, 7.253, 0.541], [6.511, 2.2, 2.601], [9.632, 9.838, 2.992], [5.262, 2.889, 3.242], [6.746, 1.038, 5.055], [0.217, 8.623, 7.51], [6.408, 3.957, 9.601], [5.376, 4.365, 2.668], [1.644, 5.958, 4.914], [2.723, 5.203, 6.975], [10.742, 7.809, 6.461], [5.975, 4.262, 8.252], [3.199, 9.662, 9.728], [6.706, 10.762, 1.381], [5.593, 5.581, 7.954], [10.515, 0.262, 5.049], [7.236, 1.935, 8.412], [6.052, 4.78, 10.727], [8.315, 2.775, 7.626], [9.873, 9.645, 1.482], [1.574, 5.244, 6.179], [6.915, 2.07, 0.16], [10.484, 0.52, 6.253], [6.531, 2.828, 1.268], [1.591, 8.96, 7.85], [6.08, 6.476, 8.94], [10.537, 10.681, 0.817], [8.233, 7.403, 8.319], [6.54, 0.692, 2.63], [6.924, 8.828, 5.55], [8.019, 8.027, 5.348], [6.566, 0.113, 3.885], [1.916, 9.248, 9.155], [6.88, 7.543, 8.316], [9.965, 6.018, 4.454], [0.1, 10.478, 3.788], [6.058, 6.143, 10.322], [0.551, 6.146, 4.04], [9.687, 2.824, 7.547], [6.632, 9.418, 4.125], [6.96, 0.637, 0.186], [9.316, 6.587, 1.504], [6.964, 2.698, 9.695], [8.499, 6.968, 2.521]], "H": [[2.657, 2.046, 1.854], [1.151, 9.041, 9.896], [6.204, 6.884, 1.563], [5.216, 7.857, 0.449], [7.418, 2.578, 3.119], [2.015, 6.12, 10.186], [7.783, 1.422, 5.037], [4.47, 9.711, 0.616], [6.977, 7.902, 0.33], [0.818, 7.603, 5.819], [2.101, 1.531, 4.291], [5.774, 8.891, 3.679], [4.372, 2.381, 2.85], [8.957, 10.717, 2.985], [4.385, 4.812, 2.521], [8.667, 5.316, 10.146], [6.649, 0.494, 5.998], [6.672, 9.676, 1.41]], "N": [[2.263, 10.016, 2.426], [6.496, 4.024, 5.45], [3.666, 10.537, 7.023], [9.934, 3.161, 0.794], [2.94, 7.108, 2.625], [1.045, 7.691, 1.248], [8.84, 5.341, 6.77], [5.912, 10.15, 8.393], [1.732, 3.364, 10.114], [4.674, 6.231, 4.925], [4.383, 7.95, 7.11], [8.881, 10.275, 9.093], [2.773, 8.68, 4.972], [0.018, 5.33, 8.655], [2.72, 4.471, 8.197], [0.877, 4.838, 1.61], [4.461, 2.324, 6.335], [1.644, 1.991, 1.798], [2.53, 0.761, 4.807], [1.847, 1.869, 7.52], [4.176, 1.785, 8.933], [10.014, 7.761, 9.897]], "Si": [[4.273, 0.003, 8.629], [6.098, 5.293, 4.255], [9.273, 6.837, 5.933], [0.983, 0.448, 2.101], [7.281, 0.172, 9.149], [5.363, 2.49, 7.849], [8.444, 5.426, 3.497], [3.063, 1.22, 6.369], [3.067, 8.971, 6.669], [0.874, 3.25, 0.86], [8.334, 8.532, 3.566], [2.501, 8.516, 1.6], [9.407, 6.242, 9.274], [10.223, 0.409, 9.835], [10.462, 4.587, 7.1], [9.801, 4.657, 1.594], [4.364, 6.232, 6.675], [9.49, 8.746, 8.592], [1.977, 9.991, 4.13], [2.666, 2.79, 8.756], [7.509, 4.254, 6.836], [5.957, 8.754, 7.269], [1.552, 4.977, 9.39], [5.615, 2.561, 5.056], [10.213, 7.959, 0.768], [3.153, 6.996, 4.32], [1.324, 6.326, 2.306], [0.163, 1.449, 7.733]]}}, "run_times": ["melt and quenches on learned NEPs in LAMMPS, and an anneal on PET-MAD-S 1.6, 6 runs (113 to 115 atoms): 5,341 to 6,718 s each on 4 vCPUs (AMD EPYC).", "r²SCAN+rVV10 relaxation in VASP, 6 runs (113 to 115 atoms): 482 to 1,259 s each on 16 vCPUs (AMD EPYC, Intel Xeon).", "r²SCAN response to a field in VASP, with no result, 3 runs: 81 to 86 s each on 16 vCPUs (AMD EPYC).", "r²SCAN+rVV10 elastic constants in VASP, 6 runs (113 to 115 atoms): 1,056 to 1,531 s each on 16 vCPUs (AMD EPYC, Intel Xeon).", "HSE06 levels in VASP, 4 runs (113 to 115 atoms): 101 to 910 s each on 16 vCPUs (AMD EPYC).", "r²SCAN optical spectrum in VASP, 4 runs (113 to 115 atoms): 612 to 961 s each on 16 vCPUs (AMD EPYC).", "r²SCAN response to a field in VASP (113 atoms): 2,004 s on 16 vCPUs (AMD EPYC).", "r²SCAN+rVV10 force constants in VASP (113 atoms): 845 s on 16 vCPUs (AMD EPYC)."]}